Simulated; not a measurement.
{"formula": "Mn2GaAl", "space_group": "Pmmm", "property": "plasma frequency and Fermi velocity", "method": {"name": "r²SCAN", "program": "The DFT code and BoltzTraP2 26.3.1", "known_error": "In our tests on 28 metals, its plasma frequencies missed the measured ones by 13% in the median and were mostly too high, most of all in the magnets Fe and FeSn, at 1.7 and 2.6 times the measured."}, "notes": ["BoltzTraP2 interpolated the bands from 780 irreducible k-points. The sums over the Fermi surface are at 300 K, without spin–orbit coupling. The plasma frequency is Drude's, unscreened. All electrons are taken to have one mean free path λ, which isn't calculated. Correlations that make electrons heavier are left out.", "These are the figures of the magnetic order that is given, and can change much with that order.", "The remaining notes are on the crystal's structure and ground state.", "r²SCAN can give a metal moments that are too large, or that the real one lacks, and can choose the wrong order.", "r²SCAN's large moments on Mn made several metals' volumes over 5% too large in our tests."], "structure": {"cell": {"a": 2.784, "b": 3.63, "c": 5.54}, "sites": [["Mn", "2q", 0, 0, 0.2501], ["Ga", "1f", 0.5, 0.5, 0], ["Al", "1h", 0.5, 0.5, 0.5]], "relaxed_in": "r²SCAN", "starting_structure": "a calculated one from the Alexandria database"}, "values": {"plasma_frequency_eV": 3.5, "rms_fermi_velocity_1e5_m_per_s": 4.47, "resistivity_times_mean_free_path_1e-16_ohm_m2": 19.9, "lowest_plasma_frequency_eV": 2.63, "highest_plasma_frequency_eV": 4.58, "resistivity_times_mean_free_path_along_best_axis_1e-16_ohm_m2": 12.6, "resistivity_times_mean_free_path_along_worst_axis_1e-16_ohm_m2": 30.8}, "ground_state": {"method": "r²SCAN", "program": "dft", "energy_above_hull_meV_per_atom": 0, "magnetic_order": "antiferromagnetic"}, "notes_on_the_results": {"notes": ["The plasma frequency is 4.58 eV along b, 2.97 along a and 2.63 along c, with a root mean square of 3.50. On their own k-mesh, these sums have 0.33 states per eV and atom at the Fermi level.", "The resistivity times λ is 12.6 × 10⁻¹⁶ Ω m² along b, 25.6 along a and 30.8 along c, with a harmonic mean of 19.9.", "The remaining notes are on the crystal's structure and ground state.", "The crystal's relaxation began in space group P4/mmm with 4 atoms in the primitive cell, and didn't keep that symmetry."]}, "run_times": {"this_property": ["r²SCAN single point with band energies, 5 runs (8 atoms, 780 k-points, spin-polarised): from 10 s (bands at 126 k-points) to 19 s (bands at 780 k-points) on 16 vCPUs (AMD EPYC), summing to 69 s.", "BoltzTraP2, band interpolation and Boltzmann transport, 3 runs (8 atoms, 12 bands): from 7 s (126 irreducible k-points) to 10 s (780 irreducible k-points) on 4 vCPUs (AMD EPYC), summing to 25 s.", "Together these used 20 vCPU-minutes."]}}